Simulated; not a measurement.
{"formula": "Pm6ZnSi2S14", "space_group": "P3", "property": "electric field gradients and quadrupole couplings", "method": {"name": "r²SCAN", "program": "our DFT code", "known_error": "In our tests on 74 crystals, 83 quadrupole couplings of various elements lay typically 10% from the measured ones, and within 25% four times in five, though small ones can be far off."}, "notes": ["The gradients are for atoms at rest. Vzz is the tensor's principal value of largest size. A coupling is the size of eQVzz/h, for the isotope's tabulated quadrupole moment Q (Stone, IAEA, INDC(NDS)-0833, 2021). A site's number counts its element's sites in the structure's order.", "Any hyperfine field from the 4f moments of Pm is left out.", "The remaining notes are on the crystal's structure and ground state.", "Pm is calculated as trivalent, with its 4f electrons held in the core, so their moment and levels are left out. Its PAW file is pslibrary's, regenerated with an added f projector that was set by agreement with VASP.", "The gap in r²SCAN is usually too narrow, but the 4f levels that are left out, above all Pr's and Tb's, can really lie inside a wide gap, and make the real one narrower still."], "caution": "Some of these results are doubtful; see the notes after them.", "values": {"sites": {"Pm1": {"Vzz_1e21_V_per_m2": null}, "Pm2": {"Vzz_1e21_V_per_m2": null}, "Zn": {"Vzz_1e21_V_per_m2": 0.21, "asymmetry": 0.0, "Vzz_axis": "along c", "isotope": "67Zn", "quadrupole_coupling_size_MHz": 0.621, "highest_NQR_line_MHz": 0.186}, "Si1": {"Vzz_1e21_V_per_m2": -1.18, "asymmetry": 0.0}, "Si2": {"Vzz_1e21_V_per_m2": -0.88, "asymmetry": 0.0}, "S1": {"Vzz_1e21_V_per_m2": 9.1, "asymmetry": 0.0, "isotope": "33S", "quadrupole_coupling_size_MHz": 15.3, "highest_NQR_line_MHz": 7.63}, "S2": {"Vzz_1e21_V_per_m2": 8.83, "asymmetry": 0.0, "isotope": "33S", "quadrupole_coupling_size_MHz": 14.8, "highest_NQR_line_MHz": 7.41}, "S3": {"Vzz_1e21_V_per_m2": 3.61, "asymmetry": 0.49, "isotope": "33S", "quadrupole_coupling_size_MHz": 6.06, "highest_NQR_line_MHz": 3.15}, "S4": {"Vzz_1e21_V_per_m2": 9.8, "asymmetry": 0.18, "isotope": "33S", "quadrupole_coupling_size_MHz": 16.5, "highest_NQR_line_MHz": 8.27}, "S5": {"Vzz_1e21_V_per_m2": 3.62, "asymmetry": 0.52, "isotope": "33S", "quadrupole_coupling_size_MHz": 6.08, "highest_NQR_line_MHz": 3.17}, "S6": {"Vzz_1e21_V_per_m2": 9.84, "asymmetry": 0.11, "isotope": "33S", "quadrupole_coupling_size_MHz": 16.5, "highest_NQR_line_MHz": 8.27}}}, "structure": {"cell": {"a": 10.117, "c": 5.703}, "sites": [["Pm", "3d", 0.1243, 0.356, 0], ["Pm", "3d", 0.3572, 0.232, 0.4954], ["Zn", "1a", 0, 0, 0.7508], ["Si", "1b", "1/3", "2/3", 0.4151], ["Si", "1c", "2/3", "1/3", 0.907], ["S", "1b", "1/3", "2/3", 0.7818], ["S", "1c", "2/3", "1/3", 0.2744], ["S", "3d", 0.0868, 0.2454, 0.5261], ["S", "3d", 0.1117, 0.5885, 0.2704], ["S", "3d", 0.2466, 0.1617, 0.0045], ["S", "3d", 0.5233, 0.1114, 0.7643]], "relaxed_in": "r²SCAN", "starting_structure": "a guess, made by putting other elements into another crystal's structure, and relaxing or resizing it with learned potentials"}, "ground_state": {"method": "r²SCAN", "program": "our DFT code", "energy_above_hull_meV_per_atom": 0, "magnetic_order_without_4f_moments": "none"}, "notes_on_the_results": {"notes": ["In 10²¹ V/m², Vzz comes out as −10.0 (asymmetry 0.90) at Pm1 and −8.48 (asymmetry 0.98) at Pm2. That isn't given as a value, since the 4f electrons are frozen as a round shell, which leaves out their own gradient.", "Where the asymmetry is near 1, Vzz's sign and axis say little."]}, "run_times": {"this_property": ["Our DFT code, r²SCAN single point with electric field gradients (23 atoms, 112 k-points): 18 s on 16 vCPUs (Intel Xeon)."]}}